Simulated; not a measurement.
{"title": "HF breaking the Ge–Ge back bond of (*Ge)₃GeF, on Ge(111), with one H on each top Ge atom", "sort": "cleavage of a back bond", "process": "chemical etching, by neutral molecules or atoms in a vacuum, with no ions, light or solvent", "equation": "(*Ge)₃GeF + HF(g) → (*Ge)₂GeF₂ + *GeH", "notation": "A star marks an atom that is bound to the rest of the solid, a dot a dangling bond, and (g) one molecule or atom in the gas.", "surface": "Ge(111), with one H on each top Ge atom. On the reacting Ge atom, F took the place of H.", "molecules": ["HF, hydrogen fluoride"], "series": [{"series": "A molecule breaks one of a surface atom's bonds (the proton's relay: none; the surface: Ge(111), with one H on each top Ge atom; the site: 1; the bond: to *Ge (a back bond); the atom's end groups: F; the atom's bonds to the solid: 3)", "what_changes": "the etchant", "here": "HF"}, {"series": "A molecule breaks one of a surface atom's bonds (the etchant: HF; the surface: Ge(111), with one H on each top Ge atom; the site: 1; the bond: to *Ge (a back bond); the atom's end groups: F; the atom's bonds to the solid: 3)", "what_changes": "the proton's relay", "here": "none"}, {"series": "A molecule breaks one of a surface atom's bonds (the etchant: HF; the proton's relay: none; the surface: Ge(111), with one H on each top Ge atom; the site: 1; the bond: to *Ge (a back bond); the atom's bonds to the solid: 3)", "what_changes": "the atom's end groups", "here": "F"}, {"series": "A molecule breaks one of a surface atom's bonds (the etchant: HF; the proton's relay: none; the atom's end groups: F; the atom's bonds to the solid: 3; the kind of bond: one to the solid)", "what_changes": "the surface and its site, and where an atom has unlike bonds the one that breaks", "here": "Ge(111), with one H on each top Ge atom; site 1; (*Ge)₃GeF; bond to *Ge (a back bond)"}, {"series": "A molecule breaks one of a surface atom's bonds (the etchant: HF; the proton's relay: none; the surface: Ge(111), with one H on each top Ge atom; the site: 1; the atom's end groups at first: F; the kind of bond: one to the solid; the earlier steps' gas: HF)", "what_changes": "the number of earlier steps on that atom", "here": "0, (*Ge)₃GeF, bond to *Ge (a back bond)"}, {"series": "A molecule breaks one of a surface atom's bonds (the etchant: HX; the proton's relay: none; the surface: Ge(111), with one H on each top Ge atom; the site: 1; the bond: to *Ge (a back bond); the atom's end groups: X; the atom's bonds to the solid: 3)", "what_changes": "the halogen X", "here": "F"}], "method": {"slab": "The slab was cut from the bulk crystal, with 3 bilayers and an H-capped back. The lowest bilayer and its H are held. For this record DFT relaxed all but the 27 held atoms of the slab's 72 (Ge₅₄H₁₇F), in a periodic cell of 12.00 by 12.00 Å at 120° (1.25 nm²) that is 25 Å high. The cell's sides and the held atoms' places were set beforehand, with our DFT code, another plane-wave PAW code.", "dft": "Plane-wave PAW DFT in VASP 6.6.1, with a cutoff of 500 eV, a 2×2 mesh of k-points shifted from Γ by 0.5 and 0.5 of a step, Gaussian smearing of 0.01 eV and a dipole correction. Each gas is one molecule in a box, at the same cutoff. The PAW datasets are VASP's F_GW_new, Ge_GW, Ge_d and H_GW, whose projectors are applied in real space on slabs. Of an element's two, the one with the d shell as valence is for its atoms in the bonds that the search named, those that leave, those bound to N, O or F before the step, and a gas's. Structures were converged on r²SCAN+rVV10's own forces, to 0.03 eV/Å unless a doubt says otherwise, by our optimiser, in which a learned potential only chooses the next point. Each energy is then a single point from a fresh start, with its total moment held at a whole number. Where a closed shell on a slab had orbitals that polarise easily, or a narrow gap, a start with opposed moments was tried too, and a triplet if that won, if the gap was narrow or, in r²SCAN+rVV10, if one atom had filled and empty levels close together. A molecule with a small gap was tried at other total moments. Other methods began from r²SCAN+rVV10's moments, and on a slab kept an open shell's total. The lowest state is given, and that search can miss a lower one. The values in HSE06-D3(BJ), rev-vdW-DF2 and RPBE are such single points on r²SCAN+rVV10's structures, and not those methods' own minima or saddles. RPBE has no dispersion term, so can put a state that dispersion binds, as it does a large adsorbed molecule, far too high. Short launches in RPBE start each run, seed its spins, and print the charges of r²SCAN+rVV10's orbitals, which they then hold still. Their energies and forces, of which VASP can warn, aren't used. HSE06's exact exchange is on VASP's coarser grid (PRECFOCK = Fast), which by an estimate puts about 1% of such cases off by 0.02 to 0.05 eV, or over 10% of a small value.", "search": "Paths were searched with the potential PET-MAD (PET-MAD-S 1.6, learned from r²SCAN without spin), with D3(BJ) added. From 3 choices of reacting atoms it relaxed 96 poses with the bonds half made, tried to climb from 2 of them to saddles, and drove the bonds from 10 other starts, and found 10 paths, repeats included. 2 of the lowest paths were then tried in DFT. The record gives one that runs downhill from the gas if there is one, and otherwise the lowest, preferring those without side reactions. Each saddle has a negative curvature in DFT, and was followed down on both sides. A lower path, or another reaction altogether, may exist. Any barrier between the gas and the path's start wasn't searched for in DFT. Beside those counts, a second search from 22 new starts, with another learned potential, offered DFT one further path. The path that is given came from it. The lowest product was also sought by a second search, from new starts.", "clusters": "A value “on a cluster” is the slab's in HSE06-D3(BJ), plus the named method's less HSE06-D3(BJ)'s on H16F2Ge7, which is cut from each structure around the reacting atoms, with H on its 13 cut bonds. A gas is its own cluster. Those runs are PySCF's, all-electron and scalar-relativistic (X2C), with density fitting and no counterpoise correction. The functionals are in x2c-TZVPPall with added diffuse functions, and the VV10 and rVV10 terms are evaluated on densities that were converged without them. Whatever the cluster leaves out, such as most of a molecule's binding by dispersion, stays the hybrid's. As a test of the cut, the change from r²SCAN+rVV10 to HSE06-D3(BJ) in the barrier differs by 0.01 eV between cluster and slab, or 1% of that value. In six steps of deposition, ωB97M-V's values on a cluster lay a mean 0.07 eV (6%) from its values on the whole slab in our DFT code, mostly binding more, and 0.19 eV (25%) for one adsorption.", "zero_point_terms": "They are harmonic, from the vibrations of 12 atoms at and around the reacting bonds, with all the others held. DFT's are from central differences of 0.03 Å, which soften the turning of an X–H, so that a free H₂'s or HF's reads up to about 200i cm⁻¹. "}, "known_errors": ["Where 17 saddles from the same search were set against experiments, mostly for small molecules on silicon and metals, r²SCAN+rVV10's energy from the gas was off by 0.38 eV on average (70% of their mean size), and too low in 16. Against seven measured activation energies of eliminations from silanes, halodisilanes and germanes in the gas, r²SCAN+rVV10 with zero-point terms was off by 0.18 eV on average (8%), and missed our mark on the changes between like reactions (0.28 eV off, or about 100% of their mean size). On those molecules ωB97M-V (7%) and CCSD(T) (5%) met our marks. The highest step of one atom's removal didn't predict the measured activation energies of eight whole etches of Si and SiO₂, and missed our mark. Three of those, all by halogens or their atoms, had a stage for which no path to a stable product was found, and the other five were off by 0.8 eV on average (about 80%). These checks, and any counts of repeated searches, are from calculations in our DFT code, another code. The quickest 26 of 28 steps that were searched afresh in both codes had the same sort of outcome, though in one a search found only a part of the path. Their r²SCAN+rVV10 barriers and other energies differed by a mean 0.018 eV (under 2%), and by at most 0.05 eV but for two reaction energies (0.13 and 0.28 eV), whose searches probably found different products. The other 2 weren't compared.", "In a random 44 steps with a whole barrier, a harder search from another seed moved that by a mean 0.04 eV (3%), and lowered no highest saddle by over 0.05 eV, but in two it found only a barrier 0.3 or 0.5 eV (5 or 48%) higher. Of eight with a partial or stray path, it lowered one by 1.05 eV (75% of those barriers' mean). Of 11 with no barrier, it gave a saddle in one. ", "Energies are electronic ones, extrapolated to no smearing, with no zero-point, thermal or entropy terms and no spin–orbit coupling. They hold for this slab and coverage, and the slab's size wasn't varied for this case."], "reacting_bonds": {"mechanism_searched": "The reacting Ge atom gains F, and the Ge atom from which it parts gains H.", "site_and_mechanism": "directly", "bonds_to_form": ["Ge46–F73", "Ge39–H74"], "bonds_to_break": ["F73–H74", "Ge46–Ge39"]}, "outcome": "One saddle was found on the path.", "values": [{"quantity": "barrier", "definition": "The energy of the saddle less that of the adsorbed complex. The path itself starts 0.31 eV above the latter, and no barrier between those two was calculated.", "eV": {"r²SCAN+rVV10": 1.96, "HSE06-D3(BJ)": 2.17, "rev-vdW-DF2": 1.93, "RPBE": 2.12, "ωB97M-V on a cluster": 2.22}, "agreement": "The slab's 3 methods with dispersion span 0.24 eV, or 12% of r²SCAN+rVV10's value.", "zero_point_term_to_add_eV": {"r²SCAN+rVV10": -0.15}}, {"quantity": "saddle's energy from the gas", "definition": "The energy of the saddle less that of the reactants apart. It's negative where the saddle lies below the gas's level.", "eV": {"r²SCAN+rVV10": 1.49, "HSE06-D3(BJ)": 1.77, "rev-vdW-DF2": 1.5, "RPBE": 1.94, "ωB97M-V on a cluster": 1.81}, "agreement": "The slab's 3 methods with dispersion agree on the sign, and span 0.28 eV, or 19% of r²SCAN+rVV10's value. RPBE, without dispersion, has the same sign as r²SCAN+rVV10.", "zero_point_term_to_add_eV": {"r²SCAN+rVV10": -0.07}}, {"quantity": "reverse barrier", "definition": "The energy of the saddle less that of the path's end.", "eV": {"r²SCAN+rVV10": 1.25, "HSE06-D3(BJ)": 1.31, "rev-vdW-DF2": 1.16, "RPBE": 1.21, "ωB97M-V on a cluster": 1.48}, "agreement": "The slab's 3 methods with dispersion span 0.15 eV, or 12% of r²SCAN+rVV10's value.", "zero_point_term_to_add_eV": {"r²SCAN+rVV10": -0.08}}, {"quantity": "adsorption energy", "definition": "The energy of the adsorbed complex less that of the reactants apart. It's negative where the gas binds, before it reacts. Only places near the reacting sites were searched.", "eV": {"r²SCAN+rVV10": -0.47, "HSE06-D3(BJ)": -0.41, "rev-vdW-DF2": -0.44, "RPBE": -0.18, "ωB97M-V on a cluster": -0.4}, "agreement": "The slab's 3 methods with dispersion agree on the sign, and span 0.06 eV, or 13% of r²SCAN+rVV10's value. RPBE, without dispersion, has the same sign as r²SCAN+rVV10.", "zero_point_term_to_add_eV": {"r²SCAN+rVV10": 0.08}}, {"quantity": "reaction energy", "definition": "The energy of the path's end less that of the reactants apart. It's negative where the step releases energy. The product is the minimum in which this path ends, and may not be the lowest.", "eV": {"r²SCAN+rVV10": 0.24, "HSE06-D3(BJ)": 0.46, "rev-vdW-DF2": 0.34, "RPBE": 0.73, "ωB97M-V on a cluster": 0.34}, "agreement": "The slab's 3 methods with dispersion agree on the sign, and span 0.22 eV, or 92% of r²SCAN+rVV10's value. RPBE, without dispersion, has the same sign as r²SCAN+rVV10.", "zero_point_term_to_add_eV": {"r²SCAN+rVV10": 0.01}}], "rate_constants": {"about": "log₁₀ of rates in s⁻¹ over one saddle at one site, by harmonic transition-state theory. Each takes its method's energies, and r²SCAN+rVV10's quantum vibrations of the atoms that the zero-point terms cover, with those under 50 cm⁻¹ raised to that. The spread is that of the methods with dispersion. It isn't the whole error, since tunnelling, other paths, anharmonic motion and the other atoms' entropy are left out. None is given where a barrier is too low for the theory, or from a molecule that the method binds by under 3kT. They haven't been checked against measurements, and aren't rates of growth or etching.", "tables": [{"of": "From the gas over the saddle. It's for a free site and an ideal gas at 1 Torr, and holds while adsorbed molecules mostly desorb again. None is given where they would mostly fill the site.", "rates": [{"celsius": 25, "log10_per_second": {"r²SCAN+rVV10": -20.9, "HSE06-D3(BJ)": -25.5, "rev-vdW-DF2": -21.0, "RPBE": -28.5, "ωB97M-V on a cluster": -26.4}, "spread_in_decades": 5.5}, {"celsius": 250, "log10_per_second": {"r²SCAN+rVV10": -10.7, "HSE06-D3(BJ)": -13.4, "rev-vdW-DF2": -10.8, "RPBE": -15.0, "ωB97M-V on a cluster": -13.8}, "spread_in_decades": 3.1}, {"celsius": 600, "log10_per_second": {"r²SCAN+rVV10": -5.2, "HSE06-D3(BJ)": -6.7, "rev-vdW-DF2": -5.2, "RPBE": -7.7, "ωB97M-V on a cluster": -7.0}, "spread_in_decades": 1.8}]}, {"of": "From the adsorbed complex over the saddle. The molecule can desorb instead, so this doesn't rank gases by how readily they react.", "rates": [{"celsius": 25, "log10_per_second": {"r²SCAN+rVV10": -18.4, "HSE06-D3(BJ)": -22.0, "rev-vdW-DF2": -18.0, "RPBE": -21.2, "ωB97M-V on a cluster": -22.8}, "spread_in_decades": 4.8}, {"celsius": 250, "log10_per_second": {"r²SCAN+rVV10": -5.2, "HSE06-D3(BJ)": -7.3, "rev-vdW-DF2": -5.0, "RPBE": null, "ωB97M-V on a cluster": -7.7}, "spread_in_decades": 2.7}, {"celsius": 600, "log10_per_second": {"r²SCAN+rVV10": 1.8, "HSE06-D3(BJ)": 0.6, "rev-vdW-DF2": 2.0, "RPBE": null, "ωB97M-V on a cluster": 0.3}, "spread_in_decades": 1.7}]}, {"of": "Backwards from the path's end over the saddle.", "rates": [{"celsius": 25, "log10_per_second": {"r²SCAN+rVV10": -7.2, "HSE06-D3(BJ)": -8.1, "rev-vdW-DF2": -5.6, "RPBE": -6.5, "ωB97M-V on a cluster": -11.0}, "spread_in_decades": 5.4}, {"celsius": 250, "log10_per_second": {"r²SCAN+rVV10": 1.5, "HSE06-D3(BJ)": 1.0, "rev-vdW-DF2": 2.4, "RPBE": 1.9, "ωB97M-V on a cluster": -0.7}, "spread_in_decades": 3.1}, {"celsius": 600, "log10_per_second": {"r²SCAN+rVV10": 6.2, "HSE06-D3(BJ)": 5.9, "rev-vdW-DF2": 6.7, "RPBE": 6.4, "ωB97M-V on a cluster": 4.9}, "spread_in_decades": 1.8}]}]}, "notes": ["A separate search over sites and conformers found no product of this equation alone that lies more than 0.05 eV below this path's."], "states": {"about": "All of these are r²SCAN+rVV10's, unless a key names another method. An atom's number is its place in the cell, and a bonded neighbour is any atom within about 1.3 times the sum of the covalent radii, which at a saddle can be a mere contact. Energies count from the surface before the step, with any arriving gas far away. An imaginary wavenumber is from DFT's curvature along a direction that the optimiser's model gave, so its size is roughly a lower limit. Stiff vibrations are the harmonic ones above 1300 cm⁻¹, of the atoms around the reacting bonds alone. A slab's gap and edges are those of the whole thin slab at its k-points, surface states and underside included, so they aren't the material's own. Those points omit Γ, so they can overstate even the slab's gap, and serve only to compare states. Where a molecule has no bound empty level, its LUMO is a state of its box. The dipole is the whole cell's, and is positive where its positive end is on top. Bader's charges are left out where their basins were doubtful, and on a slab with covalent bonds between like atoms, where their signs can mislead. Hirshfeld's are on another scale, and are usually several times smaller. ", "in_order": [{"state": "the surface before the step", "is": "a minimum", "lengths_Å": {"Ge46–Ge39": 2.44}, "stiff_vibrations_per_cm": [2074, 2077], "bonded_neighbours_Å": {"Ge39": "Ge54 2.43, Ge48 2.44, Ge46 2.44, Ge30 2.44", "Ge46": "F72 1.77, Ge40 2.44, Ge39 2.44, Ge37 2.44"}, "hirshfeld_charges_e": {"Ge39": 0.0, "Ge46": 0.17}, "gap_eV": {"r²SCAN+rVV10": 1.48, "HSE06-D3(BJ)": 1.81}, "band_edges_from_the_vacuum_eV": {"r²SCAN+rVV10": {"highest_filled": -4.99, "lowest_empty": -3.51}, "HSE06-D3(BJ)": {"highest_filled": -5.18, "lowest_empty": -3.36}}, "dipole_e_Å": -0.21}, {"state": "the arriving gas", "is": "a molecule of HF", "lengths_Å": {"F73–H74": 0.92}, "stiff_vibrations_per_cm": [4055], "bonded_neighbours_Å": {"F73": "H74 0.92", "H74": "F73 0.92"}, "hirshfeld_charges_e": {"F73": -0.22, "H74": 0.22}, "homo_lumo_gap_eV": {"r²SCAN+rVV10": 9.72, "HSE06-D3(BJ)": 10.73}}, {"state": "the adsorbed complex", "is": "a minimum off the path, the lowest that was found with the gas whole, which may lie at another site", "energy_eV": -0.47, "lengths_Å": {"F73–H74": 0.95, "H74–F72": 1.58, "F73–F72": 2.51}, "stiff_vibrations_per_cm": [2076, 2080, 3497], "bonded_neighbours_Å": {"F72": "Ge46 1.82", "F73": "H74 0.95", "H74": "F73 0.95"}, "hirshfeld_charges_e": {"F72": -0.2, "F73": -0.22, "H74": 0.13}, "gap_eV": {"r²SCAN+rVV10": 1.47, "HSE06-D3(BJ)": 1.81}, "dipole_e_Å": -0.32}, {"state": "the path's start", "is": "a minimum", "energy_eV": -0.16, "lengths_Å": {"Ge46–F73": 5.37, "Ge39–H74": 3.71, "F73–H74": 0.93, "Ge46–Ge39": 2.44}}, {"state": "the saddle", "is": "a saddle", "energy_eV": 1.49, "lengths_Å": {"Ge46–F73": 1.98, "Ge39–H74": 1.78, "F73–H74": 1.17, "Ge46–Ge39": 3.02}, "angles_deg": {"H74–F73–Ge46": 77, "Ge39–Ge46–F73": 69, "F73–H74–Ge39": 173, "Ge46–Ge39–H74": 41}, "imaginary_wavenumber_per_cm": 725, "stiff_vibrations_per_cm": [2065, 2069], "bonded_neighbours_Å": {"Ge39": "H74 1.78, Ge54 2.43, Ge48 2.43, Ge30 2.44, Ge46 3.02", "Ge46": "F72 1.79, F73 1.98, Ge40 2.42, Ge37 2.43, Ge39 3.02", "F73": "H74 1.17, Ge46 1.98", "H74": "F73 1.17, Ge39 1.78"}, "hirshfeld_charges_e": {"Ge39": -0.04, "Ge46": 0.27, "F73": -0.14, "H74": 0.04}, "gap_eV": {"r²SCAN+rVV10": 1.43, "HSE06-D3(BJ)": 1.77}, "dipole_e_Å": -0.27}, {"state": "the path's end", "is": "a minimum", "energy_eV": 0.24, "lengths_Å": {"Ge46–F73": 1.76, "Ge39–H74": 1.54, "F73–H74": 2.42, "Ge46–Ge39": 3.41}, "stiff_vibrations_per_cm": [2024, 2092, 2096], "bonded_neighbours_Å": {"Ge39": "H74 1.54, Ge30 2.40, Ge54 2.41, Ge48 2.41", "Ge46": "F73 1.76, F72 1.78, Ge37 2.45, Ge40 2.45", "F73": "Ge46 1.76", "H74": "Ge39 1.54"}, "hirshfeld_charges_e": {"Ge39": 0.06, "Ge46": 0.32, "F73": -0.23, "H74": -0.09}, "gap_eV": {"r²SCAN+rVV10": 1.55, "HSE06-D3(BJ)": 1.89}, "dipole_e_Å": -0.34}]}, "structures": {"about": "Positions in Å of the reacting groups and the atoms that hold them, with the vacuum along +z. The minima and saddles are r²SCAN+rVV10's. The slab is periodic in its plane, so two bonded atoms may be printed a cell apart.", "the path's start": "Ge30 4.01 4.62 11.61; Ge37 1.98 8.10 14.05; Ge39 3.99 4.60 14.06; Ge40 6.03 8.10 14.06; Ge46 4.01 6.93 14.75; Ge48 6.02 3.48 14.81; Ge54 1.98 3.47 14.87; F72 4.02 6.92 16.52; F73 4.10 2.32 17.50; H74 4.83 2.83 17.22", "the saddle": "Ge30 4.00 4.67 11.63; Ge37 1.87 8.14 14.05; Ge39 4.01 4.66 14.07; Ge40 6.12 8.15 14.04; Ge46 4.00 7.53 15.04; Ge48 5.97 3.43 14.81; Ge54 2.04 3.45 14.81; F72 3.99 8.75 16.34; F73 4.10 6.25 16.55; H74 4.08 5.56 15.60", "the path's end": "Ge30 4.00 4.53 11.49; Ge37 1.93 8.17 14.13; Ge39 4.01 4.51 13.89; Ge40 6.07 8.17 14.14; Ge46 4.00 7.61 15.31; Ge48 6.00 3.52 14.83; Ge54 2.02 3.53 14.83; F72 4.00 8.85 16.58; F73 4.00 6.25 16.43; H74 4.01 6.05 14.01"}, "run_times": ["search for the step's paths with the learned potential PET-MAD and D3(BJ) (74 atoms): 1,068 s on 16 vCPUs (AMD EPYC).", "starts for a second search with the learned potential PET-MAD and D3(BJ) (74 atoms): 182 s on 8 vCPUs (AMD EPYC).", "searches for saddles and their ends with a learned potential, and not DFT (74 atoms): 26 s on one shared H100.", "single points on a second search's paths with the learned potential PET-MAD and D3(BJ) (74 atoms): 28 s on 4 vCPUs (Intel Xeon).", "search for the lowest product with the learned potential PET-MAD and D3(BJ) (74 atoms): 142 s on 16 vCPUs (AMD EPYC).", "first guesses at the step's saddles with the learned potential PET-MAD and D3(BJ) (74 atoms): 149 s on 16 vCPUs (AMD EPYC).", "relaxations with a learned potential, and not DFT (74 atoms): 19 s on one shared H100.", "checks of the proposed structures with the learned potential PET-MAD and D3(BJ) (74 atoms): 22 s on 8 vCPUs (AMD EPYC).", "single points of a molecule or a capped cluster in HSE06-D3(BJ), ωB97M-V, r²SCAN+rVV10, in a triple-zeta basis, in PySCF, 4 runs (23 to 25 atoms): 227 to 311 s each on 16 vCPUs (AMD EPYC).", "single points of a molecule or a capped cluster in HSE06-D3(BJ), ωB97M-V, r²SCAN+rVV10, in a triple-zeta basis, in PySCF (2 atoms): 10 s on 8 vCPUs (AMD EPYC)."]}